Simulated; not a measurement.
{"formula": "Hf5Al3N", "space_group": "P6_3/mcm", "property": "core-level shift in X-ray photoemission", "of": {"line": "N 1s", "reference": "TiN, in space group 225"}, "method": {"name": "r²SCAN without spin–orbit coupling, with a core electron lifted to the Fermi level on one atom in a supercell of 108 atoms, and the valence electrons relaxed (ΔSCF). Our own script subtracts the reference crystal's result", "program": "VASP 6.6.1", "known_error": "In our tests on 43 lines of metals it missed the measured shifts by 0.3 eV on average, and Pd's and Pt's in intermetallics were about 0.6 too high."}, "notes": ["A positive shift is a higher binding energy than the reference's. The initial-state part is from the level's depth in the ground state, and the screening part is positive where the hole is screened less well than in the reference. Satellites, vibrations and surfaces are left out.", "The level's depth is from the crystal's own cell, and the screening part from two runs of the supercell with the same settings, with the hole and without. There the hole's atom is a species of its own, and the others may have softer PAW files.", "The reference was calculated at its measured structure."], "values": {"binding_energy_from_the_fermi_level_eV": 396.79, "binding_energy_shift_eV": -0.38, "initial_state_part_eV": -0.35, "screening_part_eV": -0.03, "counted_from": "the Fermi level", "reference_counted_from": "the Fermi level"}, "structure": {"cell": {"a": 8.053, "c": 5.651}, "sites": [["Hf", "4d", "1/3", "2/3", 0], ["Hf", "6g", 0.225, 0, 0.25], ["Al", "6g", 0.5962, 0, 0.25], ["N", "2b", 0, 0, 0]], "relaxed_in": "r²SCAN", "starting_structure": "a calculated one from the Materials Project"}, "ground_state": {"method": "r²SCAN", "program": "our DFT code", "energy_above_hull_meV_per_atom": 50, "magnetic_order": "none"}, "run_times": {"this_property": ["VASP, r²SCAN ground state with its core levels, 2 runs: 46 s (2 atoms, 22×22×22 k-mesh) and 2.3 min (18 atoms, 324 k-points) on 16 vCPUs.", "VASP, r²SCAN ΔSCF core-level binding energy from a ground state and a core-hole run, 2 runs: 6.1 min (54 atoms, 4×4×4 k-mesh) and 1.7 h (108 atoms, 3×3×3 k-mesh) on 16 vCPUs (AMD EPYC).", "Together these used 29 vCPU-hours.", "Its runs, timed or not, include those on its reference."]}}